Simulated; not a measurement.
{"material": "amorphous Si₇₃C₂₇ at 2.223 g/cm³", "nominal_atomic_percent": {"C": 27.0, "Si": 73.0}, "how_its_cells_were_made": "Learned potentials (NEPs) cooled 6 melts of about 100 atoms (starting temperature 3100 to 3400 K) at 6.7 to 430 K/ps, at the stated density. Of several coolings of each, the amorphous one of lowest energy was annealed by the learned potential PET-MAD. The amorphous ones were 6 from the NEP fitted to PBEsol. VASP, in r²SCAN+rVV10 without spin, then relaxed each glass's atoms at 0 K. Springs hindered gas molecules from forming while it was hot. The density is an input. So fast a quench leaves far more dangling bonds than a real film has, and the composition may really crystallise or unmix.", "cell": "Number 4 of 6. One cell's values scatter about the glass's.", "atoms_in_the_cell": {"C": 27, "Si": 73}, "structure": {"method": "A learned potential's quench, last relaxed in r²SCAN+rVV10 by our DFT code.", "cubic_cell_side_angstrom": 12.105, "positions_angstrom": {"C": [[9.21, 9.72, 2.29], [6.26, 10.39, 1.95], [7.57, 7.79, 6.71], [7.61, 11.14, 4.68], [3.35, 3.83, 3.26], [7.95, 5.46, 4.77], [0.13, 9.02, 2.83], [9.86, 7.89, 4.72], [0.55, 8.77, 5.83], [11.37, 11.43, 1.37], [10.75, 8.2, 0.11], [4.5, 9.76, 4.39], [9.06, 6.58, 2.16], [8.45, 2.35, 4.97], [1.83, 11.28, 3.85], [9.26, 3.86, 2.39], [11.49, 2.6, 3.72], [5.57, 3.6, 5.13], [8.34, 11.57, 12.08], [10.94, 10.85, 4.52], [7.74, 8.42, 12.0], [6.99, 8.16, 3.7], [6.05, 5.44, 2.35], [10.3, 1.75, 0.16], [4.78, 6.52, 4.88], [8.85, 6.08, 11.02], [9.03, 0.71, 2.85]], "Si": [[11.2, 1.54, 6.93], [4.57, 9.64, 11.24], [2.24, 1.04, 3.65], [7.89, 5.21, 2.82], [11.81, 2.23, 9.14], [9.59, 3.47, 0.55], [4.1, 2.06, 2.65], [11.6, 11.43, 6.24], [9.67, 2.39, 3.52], [4.7, 10.94, 1.16], [0.08, 3.14, 5.33], [4.02, 7.93, 3.73], [3.68, 2.31, 10.65], [1.34, 1.67, 10.74], [7.39, 3.83, 5.58], [7.43, 10.63, 8.74], [11.38, 4.56, 8.71], [5.17, 0.3, 6.55], [6.83, 8.35, 8.32], [9.09, 7.22, 0.44], [9.96, 1.46, 10.39], [10.94, 9.49, 1.46], [11.36, 8.97, 4.48], [7.86, 2.55, 10.16], [4.89, 2.14, 8.15], [2.14, 4.08, 1.82], [7.79, 10.05, 0.97], [11.59, 5.27, 6.35], [4.91, 4.85, 3.81], [4.15, 3.78, 6.48], [8.28, 7.76, 10.22], [0.58, 6.26, 9.59], [1.43, 7.61, 3.2], [3.49, 4.52, 11.9], [9.27, 11.09, 3.68], [3.45, 10.69, 3.16], [11.47, 9.26, 7.26], [6.36, 9.95, 3.75], [10.48, 5.16, 10.9], [0.56, 5.83, 1.92], [9.6, 0.29, 1.14], [7.22, 2.84, 7.92], [5.42, 1.75, 4.54], [8.76, 1.5, 6.65], [5.56, 11.44, 9.93], [7.48, 11.62, 6.54], [2.9, 8.54, 9.86], [7.53, 0.89, 4.01], [10.45, 5.36, 2.76], [9.26, 8.28, 6.42], [6.78, 7.0, 5.17], [1.24, 6.98, 5.61], [7.79, 4.52, 11.47], [6.88, 0.65, 11.44], [5.96, 7.79, 0.06], [10.4, 9.04, 10.51], [12.04, 1.0, 0.57], [3.64, 6.35, 6.4], [12.06, 6.8, 11.97], [1.6, 10.47, 5.69], [3.97, 10.22, 6.21], [0.13, 10.93, 3.08], [0.63, 2.26, 2.41], [8.76, 8.13, 3.2], [5.83, 7.44, 2.36], [4.32, 8.29, 7.85], [9.83, 5.98, 4.94], [5.75, 5.33, 0.42], [0.33, 8.62, 9.31], [4.82, 1.18, 0.46], [9.22, 11.19, 10.39], [2.35, 6.51, 11.03], [2.47, 3.07, 4.91]]}}, "density": {"method": "It's an input.", "g_per_cm3": 2.22}, "pressure": {"method": "The static pressure at that density, in r²SCAN+rVV10 by our DFT code.", "known_error": "It was within 1.5 GPa of VASP's in 19 films. It depends on the quench, and isn't a prediction of a deposited film's stress.", "gpa": -6.9}, "thermal_conductivity": {"method": "Calculated by the harmonic theory of Allen and Feldman, in r²SCAN+rVV10 without spin, by our plane-wave PAW DFT code. That relaxed the cell's atoms again at its volume, to 0.003 eV/Å, and found its force constants by perturbation theory, at 500 eV and the k-point (¼, ¼, ¼). They were interpolated to 4×4×4 wavevectors. The long-ranged forces of the Born charges are left out in this cell, where the filled and empty levels at that k-point, which may be a defect's, lie within 0.5 eV, and the levels there are smeared by 0.05 eV. A mode's diffusivity sums its couplings to the others by the heat flux, and we gave that sum's delta function a Gaussian's standard deviation of 1.2 meV, which is four spacings of the lower half of the modes. The modes have Bose–Einstein statistics, and the structure is frozen at every temperature. Anharmonicity, the long free paths of sound waves, any electrons' heat and a film's interfaces are left out.", "known_error": "It failed its check, and can read far too low. For 17 films of silicon nitride, silicon and carbon at room temperature, it gave a median 0.7 of the measured value, and 0.4 to 1.0 for eight in ten. It told them apart no better than one constant does. Hydrogenated silicon came out at a third of the measured value, and a bulk diamond-like carbon at under a tenth. Three carbon films read 0.8 to 1.5 at room temperature, and 0.4 to 0.9 at 100 K.", "cautions": ["Some of these results are doubtful; see the notes after them."], "at_300_k_w_per_m_k": 0.701, "along_x_y_and_z_at_300_k_w_per_m_k": [0.75, 0.742, 0.612], "by_temperature_w_per_m_k": {"100 K": 0.38, "150 K": 0.527, "200 K": 0.614, "250 K": 0.667, "300 K": 0.701, "400 K": 0.739, "500 K": 0.759, "600 K": 0.77}, "notes_on_the_results": {"cautions": ["In this cell, halving or doubling the Gaussian changes the value at 100 K by 17%."]}}, "notes_on_the_results": {"remarks": ["The cells that count have small voids, as 3% of their volume lies over 2.5 Å from any atom."]}, "run_times": ["r²SCAN+rVV10 relaxation, perturbation theory and Allen–Feldman sums in our DFT code (100 atoms): 684 s on 16 vCPUs (AMD EPYC)."]}